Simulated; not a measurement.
{"film": "amorphous In–Zn oxide (In:Zn = 5:1)", "defect": "none", "method": "Plane-wave PAW DFT in VASP 6.6.1, with the potentials In_d, Ga_d_GW, Zn, O and H, at 450 eV, in a periodic amorphous cell of about 72 metal atoms, made self-consistent at the one k-point (¼, ¼, ¼). Each run begins with a rough one in PBEsol, which in a charged cell gives a BRMIX warning, as it starts from neutral atoms. Every run is a single point at a structure that r²SCAN relaxed in our DFT code, in a cell that a learned potential had quenched. r²SCAN and LAK are meta-GGAs, and HSE06 is a screened hybrid. A quadrupole coupling, as NMR sees it, is C_Q = eQV_zz/h, where V_zz is the largest principal value in size of the electric field gradient at the nucleus, with the atoms at rest and no spin. η is that tensor's asymmetry, from 0 to 1, and near 1 the sign of C_Q means little. Q is 2.85783 for ²H, −25.58 for ¹⁷O, 772 for ¹¹⁵In, 107 for ⁷¹Ga and 122 for ⁶⁷Zn, in mb (Pyykkö, Mol. Phys. 116, 1328, 2018), the last good to 8%. The cores are frozen, so their polarisation is left out. Semicore r²SCAN frees the s and p shells under the metals' d shells, with their _sv_GW potentials at 520 eV. In, Ga and Zn count as bonded to O within 2.65, 2.35 and 2.5 Å, and to H within 2.45, 2.2 and 2.25, and H to O within 1.3.", "film's_making": "The film is modelled by 7 cubic, periodic and stoichiometric cells of 174 atoms, with no surface and no hydrogen of their own. A learned potential cooled each from a melt, at 30 K/ps from 1,900 to 700 K, at no pressure. Most compositions were cooled more slowly, but those like this one then tend to crystallise. 1 more of this film's cells was dropped for beginning to crystallise. r²SCAN relaxed the cells to zero pressure, though a cube keeps a shear stress of about 1 GPa, and aged them: it put a vacancy (neutral, and +2) or a proton at each O, or a hydride beside each metal atom, relaxed, undid that and relaxed again, and kept any form that was over 0.04 eV lower with no O–O or metal–metal bond. A wider search can still find lower ones. A sputtered or ALD film isn't made so, and its structure may differ.", "known_errors": "Against PySCF's r²SCAN with all electrons in 11 small molecules, the gradients at In, Ga and Zn were on average 10 to 12% too small with the usual potentials, and 2 to 4% with semicore ones, which free the next s and p shells. With either they were about 4% too small at O, and 3% too large at H. In four cells of amorphous InGaZnO₄, semicore potentials raised In's by 10%, Ga's by 9% and Zn's by 4%. No value here is corrected for that. In five defects' cells with the usual potentials, a cutoff of 600 eV or four k-points moved an element's in r²SCAN by under 1% on average. No larger cell was tried, and no second code has repeated a film.", "lab_check": "Against seven measured couplings of Zn, Ga and O in crystalline oxides and hydroxides, r²SCAN's median miss was 20%, which misses our bar of 15%, LAK's 20% and HSE06's 18%. r²SCAN's were 20 to 26% too small at three Ga, 43% at the one Zn, and up to 17% too large at three O. With semicore potentials, which we tried afterwards, its median miss was 18%. We found none at In or H, or in a film.", "series": "Quadrupole couplings: perfect cells of amorphous In–Zn oxide (In:Zn = 5:1)", "cell": {"name": "cell 5", "atoms": "In60 Zn12 O102", "side_Å": 13.24, "film's_density_g/cm³": 6.63}, "¹¹⁵In": {"columns": "the atom (and its neighbours), its shortest and longest bonds in Å, C_Q in MHz in r²SCAN, LAK, HSE06 and semicore r²SCAN, and η in r²SCAN", "rows": ["0 (6 O) 2.13 2.41 -176 -174 -184 -185 0.64", "1 (4 O) 2.06 2.14 353 347 372 403 0.44", "2 (6 O) 2.11 2.54 -253 -251 -268 -269 0.52", "3 (6 O) 2.10 2.34 -105 -104 -111 -106 0.86", "4 (6 O) 2.16 2.32 -124 -120 -131 141 0.96", "5 (5 O) 2.06 2.30 216 213 227 233 0.66", "6 (6 O) 2.10 2.42 175 173 186 193 0.98", "7 (6 O) 2.11 2.38 159 159 168 177 0.28", "8 (6 O) 2.06 2.61 335 333 350 360 0.69", "9 (6 O) 2.08 2.32 199 198 209 220 0.89", "10 (5 O) 2.05 2.21 -69 -69 -75 75 0.77", "11 (5 O) 2.06 2.21 221 220 233 252 0.50", "12 (5 O) 2.04 2.23 63 63 65 74 0.64", "13 (5 O) 2.06 2.30 -230 -229 -243 -253 0.55", "14 (6 O) 2.11 2.40 218 217 230 236 0.60", "15 (5 O) 2.05 2.18 194 192 202 220 0.03", "16 (6 O) 2.06 2.46 170 167 178 176 0.45", "17 (6 O) 2.12 2.32 -144 -144 -152 -158 0.81", "18 (5 O) 2.00 2.47 255 253 271 261 0.64", "19 (6 O) 2.07 2.63 -201 -200 -212 -209 0.81", "20 (5 O) 2.07 2.23 -149 -147 -158 -166 0.76", "21 (5 O) 2.06 2.18 316 312 331 340 0.49", "22 (5 O) 2.06 2.29 235 233 245 249 0.38", "23 (5 O) 2.05 2.23 257 254 272 296 0.98", "24 (6 O) 2.11 2.31 -159 -159 -167 174 1.00", "25 (5 O) 2.03 2.39 -318 -314 -335 -343 0.94", "26 (5 O) 2.08 2.22 242 240 256 268 0.29", "27 (5 O) 2.06 2.21 209 207 221 226 0.10", "28 (5 O) 2.08 2.24 200 197 211 225 0.83", "29 (6 O) 2.13 2.28 52 50 56 62 0.62", "30 (6 O) 2.09 2.40 -212 -210 -224 -232 0.54", "31 (6 O) 2.03 2.48 -332 -330 -349 -340 0.71", "32 (6 O) 2.11 2.19 98 97 105 115 0.46", "33 (6 O) 2.06 2.45 315 313 329 321 0.69", "34 (6 O) 2.13 2.30 144 142 152 153 0.33", "35 (6 O) 2.13 2.25 -97 -97 -103 -112 0.57", "36 (6 O) 2.13 2.29 127 125 133 133 0.41", "37 (6 O) 2.09 2.49 -183 -182 -193 -197 0.02", "38 (5 O) 2.07 2.20 122 120 127 137 0.30", "39 (6 O) 2.12 2.28 170 169 179 178 0.63", "40 (6 O) 2.09 2.34 -146 -145 -152 -159 0.29", "41 (6 O) 2.04 2.39 -324 -324 -342 -350 0.58", "42 (6 O) 2.11 2.49 196 195 205 219 0.55", "43 (5 O) 2.04 2.18 167 164 175 186 0.53", "44 (6 O) 2.11 2.63 104 104 111 123 0.66", "45 (5 O) 2.01 2.26 246 243 260 257 0.92", "46 (5 O) 2.05 2.20 336 331 353 370 0.37", "47 (6 O) 2.12 2.59 150 148 156 171 0.81", "48 (5 O) 2.09 2.20 102 100 108 120 0.77", "49 (4 O) 2.03 2.14 284 282 301 307 0.64", "50 (5 O) 2.05 2.28 -312 -310 -328 -323 0.79", "51 (5 O) 2.08 2.22 271 268 284 312 0.34", "52 (6 O) 2.14 2.28 128 127 135 140 0.51", "53 (5 O) 2.08 2.19 174 172 183 210 0.72", "54 (6 O) 2.13 2.28 207 202 220 234 0.57", "55 (5 O) 2.04 2.23 132 131 139 142 0.42", "56 (6 O) 2.07 2.40 -315 -313 -332 -323 0.05", "57 (5 O) 2.03 2.36 -221 -220 -237 -232 0.67", "58 (6 O) 2.05 2.34 270 268 282 279 0.81", "59 (5 O) 2.00 2.29 -312 -310 -331 -333 0.67"], "mean_size_of_C_Q_MHz": {"all": {"r²SCAN": 203, "LAK": 201, "HSE06": 214, "semicore r²SCAN": 221}, "the 26 with 5 O": {"r²SCAN": 214, "LAK": 212, "HSE06": 226, "semicore r²SCAN": 235}, "the 32 with 6 O": {"r²SCAN": 187, "LAK": 186, "HSE06": 197, "semicore r²SCAN": 201}}}, "⁶⁷Zn": {"columns": "the atom (and its neighbours), its shortest and longest bonds in Å, C_Q in MHz in r²SCAN, LAK, HSE06 and semicore r²SCAN, and η in r²SCAN", "rows": ["60 (4 O) 1.89 2.15 23.6 24.0 24.1 24.2 0.50", "61 (4 O) 1.97 2.11 23.6 24.2 23.9 24.7 0.42", "62 (5 O) 2.01 2.19 -9.0 -9.2 -9.1 -9.6 0.49", "63 (4 O) 1.89 2.02 -23.2 -23.5 -24.3 -23.4 0.36", "64 (4 O) 1.89 2.12 -15.0 -15.4 -15.5 -16.0 0.94", "65 (5 O) 1.94 2.25 -21.0 -21.3 -21.8 -22.0 0.29", "66 (4 O) 1.92 2.22 27.6 28.2 28.1 28.1 0.51", "67 (4 O) 1.93 2.11 13.7 13.8 14.0 13.8 0.51", "68 (4 O) 1.95 2.02 26.2 26.7 26.6 27.7 0.53", "69 (4 O) 1.94 2.04 14.9 15.3 15.4 -15.6 0.96", "70 (5 O) 1.98 2.10 15.2 15.5 15.3 14.8 0.22", "71 (4 O) 1.91 2.01 -20.2 -20.6 -21.1 -20.7 0.68"], "mean_size_of_C_Q_MHz": {"all": {"r²SCAN": 19.4, "LAK": 19.8, "HSE06": 19.9, "semicore r²SCAN": 20.1}, "the 9 with 4 O": {"r²SCAN": 20.9, "LAK": 21.3, "HSE06": 21.4, "semicore r²SCAN": 21.6}, "the 3 with 5 O": {"r²SCAN": 15.1, "LAK": 15.4, "HSE06": 15.4, "semicore r²SCAN": 15.5}}}, "¹⁷O": {"columns": "the atom (and its neighbours), its shortest and longest bonds in Å, C_Q in MHz in r²SCAN, LAK, HSE06 and semicore r²SCAN, and η in r²SCAN", "rows": ["72 (In3) 2.00 2.12 5.33 4.90 5.65 5.32 0.01", "73 (In4) 2.13 2.40 3.59 3.33 3.87 3.60 0.35", "74 (In4) 2.09 2.28 1.42 1.35 1.50 1.43 0.75", "75 (In2Zn2) 2.03 2.25 2.25 2.07 2.42 2.25 0.62", "76 (In2Zn) 1.95 2.09 4.50 4.24 4.67 4.47 0.19", "77 (In4) 2.14 2.39 1.26 1.27 1.30 1.25 0.43", "78 (In4) 2.18 2.45 -2.74 -2.58 -2.87 -2.71 0.98", "79 (In3) 2.11 2.11 3.25 2.90 3.54 3.23 0.44", "80 (In2Zn2) 2.03 2.25 3.42 3.15 3.65 3.43 0.51", "81 (In2Zn2) 1.94 2.20 1.23 1.29 -1.19 1.21 0.94", "82 (In4) 2.15 2.63 3.52 3.35 3.69 3.51 0.79", "83 (In3Zn) 2.13 2.27 -2.84 -2.72 -2.96 -2.81 0.38", "84 (In3) 2.01 2.16 -2.98 -2.76 -3.17 -2.95 0.62", "85 (In3) 2.03 2.11 2.78 2.53 2.98 2.78 0.31", "86 (In4) 2.08 2.32 2.62 2.48 2.73 2.59 0.34", "87 (In4) 2.12 2.24 2.46 2.35 2.52 2.45 0.72", "88 (In3Zn) 2.04 2.22 2.31 2.13 2.45 2.29 0.97", "89 (In4) 2.09 2.26 -1.78 -1.71 1.93 -1.78 0.98", "90 (In4) 2.13 2.40 2.15 2.02 2.26 2.12 0.30", "91 (In4) 2.13 2.31 3.52 3.25 3.72 3.50 0.16", "92 (In3) 2.08 2.14 4.28 3.94 4.54 4.27 0.90", "93 (In3Zn) 2.09 2.32 1.61 1.42 1.80 1.60 0.72", "94 (In4) 2.08 2.30 1.61 1.47 1.76 1.59 0.76", "95 (In3) 2.04 2.14 4.46 4.04 4.80 4.45 0.23", "96 (In3) 2.10 2.23 5.10 4.74 5.42 5.11 0.64", "97 (In4) 2.11 2.28 1.90 1.70 2.01 1.88 0.44", "98 (In2Zn) 1.93 2.13 5.16 4.71 5.49 5.17 0.38", "99 (In4) 2.05 2.20 2.83 2.71 2.87 2.81 0.55", "100 (In4) 2.08 2.59 1.86 1.75 1.93 1.85 0.56", "101 (In3) 2.00 2.21 4.38 4.05 4.65 4.38 0.72", "102 (In2Zn2) 1.97 2.21 1.76 1.71 1.82 1.76 0.69", "103 (In3Zn) 2.04 2.24 3.22 3.09 3.35 3.22 0.56", "104 (In3) 2.05 2.16 3.80 3.51 4.02 3.78 0.62", "105 (In4) 2.13 2.32 -3.38 -3.23 -3.52 -3.36 0.70", "106 (In4) 2.15 2.48 1.69 1.52 1.83 1.67 0.94", "107 (In3Zn) 2.06 2.21 2.74 2.54 2.96 2.74 0.31", "108 (In4) 2.03 2.28 -3.43 -3.21 -3.58 -3.40 0.80", "109 (In3Zn) 2.02 2.63 3.15 2.96 3.33 3.14 0.64", "110 (In3) 2.05 2.06 5.30 4.86 5.60 5.28 0.17", "111 (In2Zn) 1.89 2.09 5.37 4.87 5.67 5.35 0.50", "112 (In4) 2.13 2.30 -1.52 -1.49 -1.55 -1.50 0.51", "113 (In3Zn) 2.05 2.34 3.52 3.37 3.66 3.53 0.83", "114 (In3Zn) 2.01 2.24 3.03 2.86 3.19 3.00 0.58", "115 (In2Zn) 1.92 2.12 3.85 3.58 4.02 3.83 0.65", "116 (In3Zn) 1.99 2.22 -1.18 -1.01 -1.24 -1.16 0.74", "117 (In3Zn) 2.02 2.30 -2.36 -2.22 -2.45 -2.33 0.89", "118 (In3Zn) 1.97 2.30 -2.02 -1.86 -2.18 -2.02 0.59", "119 (In3) 2.04 2.09 5.16 4.80 5.45 5.15 0.17", "120 (In4) 2.16 2.40 2.81 2.64 2.95 2.80 0.81", "121 (In2Zn2) 2.01 2.27 3.68 3.46 3.89 3.68 0.48", "122 (In3Zn) 1.95 2.19 -0.85 -0.82 -0.93 -0.84 0.81", "123 (In3) 2.04 2.20 2.93 2.60 3.17 2.94 0.81", "124 (In4) 2.11 2.31 2.64 2.44 2.77 2.63 0.24", "125 (In4) 2.11 2.49 2.96 2.80 3.10 2.94 0.30", "126 (In3) 2.03 2.12 5.22 4.67 5.58 5.21 0.39", "127 (In2Zn) 1.89 2.12 5.01 4.52 5.31 5.01 0.10", "128 (In3Zn) 1.95 2.47 2.10 2.02 2.17 2.09 0.92", "129 (In4) 2.18 2.29 2.09 -1.98 2.25 -2.09 1.00", "130 (In3Zn) 1.98 2.35 -2.83 -2.66 -2.99 -2.80 0.40", "131 (In3Zn) 1.97 2.28 2.31 2.22 2.43 2.31 0.31", "132 (In3Zn) 2.04 2.34 2.55 2.42 2.68 2.54 0.94", "133 (In3Zn) 2.02 2.20 -1.38 1.24 -1.54 -1.37 0.94", "134 (In4) 2.08 2.27 -2.64 -2.54 2.70 -2.60 0.96", "135 (In3Zn) 1.89 2.23 -1.88 -1.84 -1.87 -1.86 0.68", "136 (In3) 2.04 2.12 -4.67 -4.36 -4.97 -4.66 0.94", "137 (In4) 2.14 2.19 1.46 1.44 1.50 1.47 0.74", "138 (In3Zn) 2.01 2.36 1.66 1.52 1.77 1.66 0.87", "139 (In3) 2.05 2.20 4.73 4.33 5.12 4.74 0.27", "140 (In4) 2.14 2.21 2.67 2.45 2.87 2.67 0.81", "141 (In3Zn) 1.97 2.29 0.90 -0.73 1.06 0.93 0.81", "142 (In3Zn) 2.04 2.20 1.74 1.67 1.80 1.73 0.10", "143 (In2Zn2) 1.97 2.18 -1.46 -1.38 -1.53 -1.45 0.91", "144 (In4) 2.09 2.28 2.36 2.28 2.46 2.34 0.81", "145 (In4) 2.12 2.25 2.29 2.11 2.47 2.28 0.47", "146 (In3) 2.09 2.25 3.65 3.43 3.87 3.65 0.36", "147 (In3Zn) 2.06 2.25 -3.64 -3.43 -3.85 -3.64 0.55", "148 (In4) 2.07 2.40 1.93 1.87 2.02 1.92 0.75", "149 (In2Zn2) 1.91 2.34 1.14 1.01 1.18 1.13 0.57", "150 (In4) 2.14 2.26 -1.88 1.80 -1.97 -1.85 0.98", "151 (In3) 2.09 2.14 4.67 4.34 4.96 4.67 0.33", "152 (In4) 2.10 2.42 2.48 2.32 2.61 2.45 0.56", "153 (In3) 2.16 2.18 5.30 4.97 5.59 5.30 0.55", "154 (In4) 2.15 2.22 -2.74 -2.59 -2.89 -2.73 0.73", "155 (In3Zn) 1.98 2.32 1.86 1.71 1.98 1.85 0.32", "156 (In3) 2.03 2.17 5.45 5.01 5.75 5.44 0.41", "157 (In4) 2.11 2.49 -2.69 -2.61 -2.80 -2.67 0.94", "158 (In3Zn) 2.02 2.32 -1.77 -1.65 -1.84 -1.74 0.63", "159 (In3) 2.06 2.17 5.30 5.01 5.59 5.29 0.58", "160 (In2Zn) 1.93 2.16 -3.98 -3.76 -4.20 -3.96 0.32", "161 (In4) 2.09 2.38 3.26 3.06 3.46 3.24 0.43", "162 (In4) 2.10 2.18 -2.20 -2.15 -2.25 -2.18 0.79", "163 (In3) 2.07 2.14 3.97 3.64 4.24 3.96 0.49", "164 (In3Zn) 2.11 2.31 3.27 2.98 3.53 3.30 0.43", "165 (In4) 2.13 2.23 2.08 1.94 2.24 2.06 0.55", "166 (In4) 2.07 2.41 2.70 2.48 2.85 2.69 0.94", "167 (In3Zn) 1.98 2.28 1.58 1.47 1.67 1.58 0.70", "168 (In4) 2.12 2.54 2.96 2.74 3.16 2.95 0.61", "169 (In2Zn3) 1.97 2.61 1.26 1.22 1.31 1.27 0.64", "170 (In3Zn) 2.10 2.12 -1.93 -1.79 -2.10 -1.92 0.44", "171 (In3) 2.03 2.16 4.42 4.10 4.67 4.41 0.46", "172 (In3Zn) 2.11 2.39 -2.88 -2.68 -3.09 -2.85 0.77", "173 (In4) 2.06 2.46 -3.24 -3.08 -3.39 -3.23 0.85"], "mean_size_of_C_Q_MHz": {"all": {"r²SCAN": 2.92, "LAK": 2.72, "HSE06": 3.09, "semicore r²SCAN": 2.91}, "the 28 with 3 metals": {"r²SCAN": 4.46, "LAK": 4.11, "HSE06": 4.74, "semicore r²SCAN": 4.46}, "the 73 with 4 metals": {"r²SCAN": 2.35, "LAK": 2.21, "HSE06": 2.48, "semicore r²SCAN": 2.34}}}, "run_times": ["r²SCAN ground state, with core levels and field gradients, in VASP (174 atoms): 475 s on 16 vCPUs (AMD EPYC).", "LAK ground state, with core levels and field gradients, in VASP (174 atoms): 847 s on 16 vCPUs (AMD EPYC).", "HSE06 ground state, with core levels and field gradients, in VASP (174 atoms): 3,801 s on 16 vCPUs (AMD EPYC).", "semicore r²SCAN ground state, with core levels and field gradients, in VASP (174 atoms): 3,811 s on 16 vCPUs (AMD EPYC)."]}